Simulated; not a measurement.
{"formula": "Rh2Zn", "space_group": "Cm", "property": "relaxed structure and formation energy", "method": {"name": "r²SCAN", "program": "dft", "known_error": "On alloys and other crystals with few anions or none in our tests, it missed measured formation enthalpies by 0.05 eV per atom and volumes by 1.5% on average. Its competing phases and elements may have used any of our builds. Put on one zero, their energies agreed within 0.13 meV per atom in nine of ten, but about one magnetic run in fifty ended in another state."}, "notes": ["A learned potential took the relaxation's first steps, and DFT finished it. No distortion of lower symmetry was looked for, except any that an order of spins or orbitals brings, so the crystal may be unstable against one.", "The hull is built from a list of measured and predicted phases of these elements, in the same method. Most of those were relaxed by a learned potential and then loosely by DFT, which in a few left the potential's cell as it was.", "In our tests the cohesive energies of 22 transition metals missed by 0.4 eV per atom on average, and a compound carries its elements' errors in proportion.", "The states at the Fermi level are averaged over about 0.1 eV.", "A label such as Rh1 counts that element's sites, in the structure's order.", "The formation energy is relative to fcc Rh and hcp Zn.", "Our list of phases has no other structure of this formula, so none was compared."], "values": {"formation_energy_eV_per_atom": -0.213, "energy_above_hull_meV_per_atom": 78, "cohesive_energy_eV_per_atom": 4.33, "band_gap_eV": 0.0, "states_at_fermi_level_per_eV_per_atom": 0.86, "unenhanced_sommerfeld_coefficient_mJ_per_K2_per_mol_of_atoms": 2.02, "density_g_per_cm3": 11.01, "volume_Å3_per_atom": 13.64, "magnetic_order": "none", "dimensions_of_bonding": 3, "is_polar": true, "nearest_neighbours_Å": {"Rh–Zn": 2.61, "Rh–Rh": 2.62}, "neighbours": {"Rh1": "5 Zn (2 at 2.62, 1 at 2.64 and 2 at 2.65 Å) and 7 Rh (3 at 2.69, 2 at 2.73 and 2 at 2.74 Å) [anticuboctahedron]", "Rh2": "8 Rh at 2.62 to 2.74 Å and 4 Zn (2 at 2.65 and 2 at 2.68 Å) [anticuboctahedron]", "Rh3": "9 Rh at 2.62 to 2.74 Å and 3 Zn (1 at 2.63 and 2 at 2.66 Å) [anticuboctahedron]", "Rh4": "4 Zn (1 at 2.61, 2 at 2.62 and 1 at 2.63 Å) and 8 Rh (2 at 2.69, 4 at 2.73 and 2 at 2.74 Å) [anticuboctahedron]", "Zn1": "8 Rh (4 at 2.62, 2 at 2.63 and 2 at 2.68 Å) and 4 Zn (2 at 2.74 and 2 at 2.82 Å) [anticuboctahedron]", "Zn2": "8 Rh at 2.61 to 2.66 Å and 4 Zn (2 at 2.74 and 2 at 2.82 Å) [anticuboctahedron]"}, "lowest_mixture_of_other_formulas": [{"formula": "RhZn", "space_group": "Pm-3m", "share_of_atoms": 0.667, "formation_energy_eV_per_atom": -0.436, "structure_is_from": "the Materials Project"}, {"formula": "Rh", "share_of_atoms": 0.333}], "energy_above_that_mixture_meV_per_atom": 78}, "structure": {"cell": {"a": 9.682, "b": 2.735, "c": 6.353, "beta": 103.4}, "sites": [["Rh", "2a", 0, 0, 0], ["Rh", "2a", 0.0636, 0, 0.6103], ["Rh", "2a", 0.3401, 0, 0.6669], ["Rh", "2a", 0.6772, 0, 0.3266], ["Zn", "2a", 0.4, 0, 0.283], ["Zn", "2a", 0.721, 0, 0.9368]], "relaxed_in": "r²SCAN", "before_relaxation": {"source": "a calculated one from the Alexandria database", "space_group": "Cm", "cell": {"a": 9.805, "b": 2.756, "c": 6.436, "beta": 103.16}, "sites": [["Rh", "2a", 0, 0, 0], ["Rh", "2a", 0.0632, 0, 0.611], ["Rh", "2a", 0.3391, 0, 0.6669], ["Rh", "2a", 0.6767, 0, 0.3268], ["Zn", "2a", 0.4, 0, 0.2839], ["Zn", "2a", 0.7213, 0, 0.9379]]}}, "notes_on_the_results": {"notes": ["No lower state came from starting with parallel or opposed spins."]}, "run_times": {"relaxation_and_ground_state": ["The learned potential PET-MAD, first guess at the structure, which DFT may not use (6 atoms): 13 s on 4 vCPUs (AMD EPYC).", "r²SCAN single point, 13 runs (6 atoms): from 13 s (120 k-points, spin-polarised) to 36 s (450 k-points, spin-polarised, light settings) on 4 vCPUs (AMD EPYC), summing to 6.0 min.", "r²SCAN relaxation (6 atoms, 480 k-points, 5 steps): 11 s on 16 vCPUs (AMD EPYC).", "r²SCAN single point with band energies (6 atoms, 576 k-points, bands at 776 k-points): 23 s on 16 vCPUs (AMD EPYC).", "Together these used 34 vCPU-minutes."]}}